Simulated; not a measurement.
{"kind": "the pinning of a ferroelectric domain wall by a point defect", "material": "HfO₂", "phase": "the polar orthorhombic phase (Pca2₁), with its long axis a, its polar and spacer layers of oxygen stacked along b, and its polar axis c. Its non-polar parent is taken as the cubic fluorite", "condition": "a bulk crystal strained across its polar axis, by −2% in both directions, with c relaxed, as in a film", "wall": "180° wall on (010), with the tetragonal pattern kept and the polar layers in register", "domains": "B is A under the operation (−a,b,−c) about a cation's site of the cubic fluorite. The tetragonal pattern is the oxygen columns' alternating shift along a.", "route": "As the wall moves, each oxygen stays within its own tetrahedron of cations.", "defect": "Al in place of Hf, with a charge of −1", "site": "at (0, 0, 0) of the non-polar parent's cell", "method": "Plane-wave PAW DFT at 0 K, with no applied field and no zero-point energy, in our DFT code, whose builds are named with the runs below. The main method is r²SCAN+rVV10, on whose forces the structures were relaxed. The periodic cell has 216 sites and two walls, and is 44 Å long. Its vectors are held at the clean cell's, midway through a step. The defect repeats every 7.2 Å along the wall, one to 52 Å², and every energy is for that area. A uniform background balances its charge, with no correction. Its images make a charged sheet, whose field can attract a wall that is more polarisable than a domain. One wall was put at 4 places, 4.9 Å apart. At each, the defect began on its own site, wherever the switching had carried that, and its diffusion wasn't searched. Deep in a domain the defect lies 13.6 Å or more from either wall. Each time DFT relaxed it, the learned potential PET-MAD then relaxed 11 shaken copies, and DFT tried the lowest other forms that it found, and those from the wall's other places, if any. PET-MAD also relaxed up to 8 starts each time with one nearby oxygen moved by about 1 Å. DFT tried up to three low forms from those, and any like forms from the other places, short of a hop, which lowered none of the structures. A wall's stated distance leaves out any slide or lean of under a fifth of a step. At its lowest place, the host's moves and any empty site count from a clean cell whose wall lies only about there, which can shift them by 0.1 Å or more. A climbing elastic band joins each place to the next. It began on the clean wall's path, and on another too where PET-MAD found a lower one from other orders of the moving rows. The values in r²SCAN, PBEsol, LDA and HSE06 are single points on the main method's structures, stretched to each one's own lattice, which tend to agree better than separate relaxations would. At this wall the LDA can favour the form halfway through a step, where it usually has no point. So its barriers, which count from a band's ends, can lie far under its highest climbs, as they did by 21 to 69% in three alloys that are rich in Zr. Our DFT code's energies are on a shifted 2×2×1 k-mesh, at a cutoff of 540 eV (510 in HSE06). Its search for lower electronic states was on for each of those points, which were closed shells, without spin.", "numerical_checks": "For 55 cases in AlN, GaN and ZnO, a cell of 1.5 or 2 times the area, with longer columns, changed 54 bindings by 0.012 eV on average (7% of their mean size, and 0.15 eV at most, though some under 0.04 eV rose by half or more), and one by 0.22 eV, or 46% (GaN's N vacancy with a charge of +3, which took another form in the wider cell). But the barrier through the defect, less the clean wall's, fell in 46 of the 47 that have one, on average by about 100% of its mean size, and in nine enough to change its sign. For three defects in PbTiO₃, at 2.25 times the area, those two changes were 27% and 87%. For six at HfO₂'s Pbca wall, at twice the area, they were 7% and 104%, and for a charged vacancy the second changed sign. At another of HfO₂'s (010) walls three bindings fell by 8 to 38%, most for a charged vacancy that had held the wall partway through a step. So barriers, and such bindings, hold only for the cell that is named. Other walls of fluorites, and the niobates, hadn't been compared so. In 16 cases VASP's bindings on the same structures differed by 4% on average. Three times as many shaken copies changed none of 15 defects in AlN, HfO₂ and PbTiO₃ by over 1 meV, but shakes can miss a lower form altogether. Only fluorites can have had such starts, and the method says if they did. ", "series": ["The 180° wall on (010), with the tetragonal pattern kept and the polar layers in register, moving so that each oxygen stays within its own tetrahedron of cations, in HfO₂, a bulk crystal strained across its polar axis, by −2% in both directions, with c relaxed, as in a film, with a defect at (0, 0, 0) of the non-polar parent's cell, in a supercell of 216 sites, changing the defect", "The 180° wall on (010), with the tetragonal pattern kept and the polar layers in register, moving so that each oxygen stays within its own tetrahedron of cations, in HfO₂, with Al in place of Hf, with a charge of −1, at (0, 0, 0) of the non-polar parent's cell, changing the biaxial strain"], "lab_check": "No measured wall energy, barrier or binding energy was found for HfO₂ or ZrO₂, so these values are unchecked. Of the first twelve 180° walls calculated in Hf₀.₅Zr₀.₅O₂, the main method's lowest is the one that is locally Pbca, which is the one that has been imaged (PMC8814215). That is a weak test, since earlier calculations agree. A preprint's line scans find more La at two of HfO₂'s walls than in the domains (arXiv:2603.15041), and our mark, set beforehand, was that La paired with a vacancy binds by over 0.05 eV at more than half of the walls. It does so at four of the six that were calculated, one of them by only 0.07 eV, and the other two give no binding, since the vacancy hops. That too is weak, as it tests only a sign, and our rule for telling a hop was settled after those runs.", "doubts": ["Some of these results are doubtful; see the notes after them."], "frame": "The wall lies in the xy plane, with the domain A above it and B below, and a step moves it upwards, so that B grows. From the non-polar parent, A's cations are shifted against its anions towards +x, and B's towards −x, and at a 90° wall both towards +z as well. A row is a line of atoms along x.", "meanings": "The binding energy is how far the lowest of the wall's places lies below the defect deep in the domain that it prefers. It's about zero or negative for a defect that repels the wall. The highest climb is the largest rise from any place to a later one as the wall passes, where steps beyond those calculated are taken to have the clean barrier.", "binding_energy_eV": {"r²SCAN+rVV10": 0.219, "r²SCAN": 0.216, "PBEsol": 0.239, "LDA": 0.309, "HSE06": 0.267}, "energy_deep_in_B_less_that_deep_in_A_eV": {"r²SCAN+rVV10": 0.0, "r²SCAN": 0.0, "PBEsol": 0.0, "LDA": 0.0, "HSE06": 0.0}, "clean_wall's_barrier_eV": {"r²SCAN+rVV10": 0.163, "r²SCAN": 0.19, "PBEsol": 0.131, "LDA": 0.064, "HSE06": 0.136}, "highest_climb_to_pass_the_defect_upwards_and_downwards_eV": {"r²SCAN+rVV10": [0.382, 0.382], "r²SCAN": [0.407, 0.407], "PBEsol": [0.37, 0.369], "LDA": [0.38, 0.373], "HSE06": [0.403, 0.403]}, "agreement": "The methods agree on the sign of the defect's binding energy to the wall, and span 30% of the largest value. The methods agree on the sign of the highest climb to pass the defect, in the harder direction, less the clean wall's barrier, and span 32% of the largest value.", "as_the_wall_passes": {"states": ["defect deep in A", "wall 8.7 Å below the defect", "top of band 1", "wall 1.7 Å below the defect", "top of band 2", "wall 1.2 Å above the defect", "top of band 3", "wall 4.7 Å above the defect", "defect deep in B"], "energies_eV": {"r²SCAN+rVV10": [0.0, -0.016, 0.155, -0.219, 0.105, -0.077, 0.091, 0.002, 0.0], "r²SCAN": [0.0, -0.014, 0.169, -0.216, 0.083, -0.099, 0.072, 0.0, 0.0], "PBEsol": [0.0, -0.018, 0.091, -0.239, 0.075, -0.071, 0.082, -0.022, 0.0], "LDA": [0.0, -0.024, -0.002, -0.309, 0.059, -0.055, 0.072, -0.053, 0.0], "HSE06": [0.0, -0.016, 0.086, -0.267, 0.056, -0.089, 0.038, -0.033, 0.0]}}, "in_r²SCAN+rVV10": {"clean_wall_energy_mJ_per_m2": 507, "single_domain": {"lattice_Å": {"a": 5.127, "b": 4.917, "c": 5.111}, "tensile_stress_GPa": {"a": -11.0, "b": -10.3, "c": 0.0}, "change_of_polarisation_as_the_wall_passes_by_Berry_phases_µC_per_cm2": 120.4}, "deep_in_A": {"Al in place of Hf": {"distances_to_the_nearest_counter_ions_Å": [1.84, 1.85, 1.92, 1.93, 1.98, 2.58, 2.68, 3.15], "Bader_charge": 2.59}, "furthest_move_of_a_host_atom": "O, by 0.25 Å"}, "deep_in_B": {"Al in place of Hf": {"distances_to_the_nearest_counter_ions_Å": [1.84, 1.85, 1.92, 1.93, 1.99, 2.58, 2.68, 3.15], "Bader_charge": 2.59}, "furthest_move_of_a_host_atom": "O, by 0.25 Å"}, "at_the_lowest_of_the_wall's_places": {"Al in place of Hf": {"distances_to_the_nearest_counter_ions_Å": [1.81, 1.84, 1.85, 1.88, 2.44, 2.47, 2.49, 2.77], "Bader_charge": 2.59}, "furthest_move_of_a_host_atom": "O, by 0.27 Å"}}, "from_the_last_filled_level_to_the_first_empty_one_on_the_k-mesh_deep_in_A_deep_in_B_and_at_the_lowest_place_eV": {"about": "The charged sheet bends the bands across this cell, which can narrow these by 1 eV or more, and in a squat cell its images can widen them. So they're neither the crystal's gap nor a lone defect's level.", "r²SCAN+rVV10": [4.64, 4.64, 4.51], "HSE06": [5.74, 5.74, 5.59], "with_the_walls_and_no_defect": {"r²SCAN+rVV10": 5.03, "HSE06": 6.16}}, "structure_in_r²SCAN+rVV10": {"about": "The atoms within 3.9 Å of the defect at the lowest of the wall's places, in Å from it.", "atoms": ["Al 0.000 0.000 0.000", "O 0.928 -0.950 -1.228", "O -1.190 0.899 -1.085", "O -1.099 -1.113 0.985", "O 1.123 0.990 1.130", "O -1.393 1.377 1.462", "O 1.446 -1.608 1.186", "O 1.371 1.536 -1.398", "O -1.614 -1.707 -1.463", "Hf 0.008 -2.480 2.318", "Hf 2.409 -0.073 -2.409", "Hf 2.505 -0.187 2.312", "Hf -2.500 -0.207 2.324", "Hf -2.471 2.376 0.047", "O 0.736 -0.745 3.339", "Hf 0.002 2.626 2.338", "Hf 2.577 2.398 -0.036", "Hf -2.546 -0.039 -2.445", "Hf -0.040 2.551 -2.462", "Hf -0.060 -2.580 -2.441", "Hf -2.534 -2.728 -0.036", "Hf 2.640 -2.751 0.047"]}, "notes_on_the_results": {"doubts": ["At 1 of its places the flat wall was no minimum, and all or part of it moved with no barrier.", "At its lowest place the wall is partway through a step. Holding it there costs more for a larger area, so the binding depends on the defects' spacing.", "Band 3 has a well on its way. Between its images the highest climbs, upwards and downwards, are 0.17 and 0.11 eV in r²SCAN+rVV10, while the other values count only its top and its ends."]}, "run_times": ["r²SCAN+rVV10 relaxation of the unit cell in our DFT code, with starts or steps proposed by the learned potential PET-MAD, and its Berry phases, 2 runs (12 atoms): 73 to 84 s each on 8 vCPUs (AMD EPYC).", "r²SCAN+rVV10 relaxations and elastic bands of a clean wall in our DFT code, with starts or steps proposed by the learned potential PET-MAD and a rough term for long-range fields (108 atoms): 6,459 s on 16 vCPUs (Intel Xeon).", "r²SCAN+rVV10 single points in our DFT code, with a search for lower electronic states, 3 runs (108 to 216 atoms): 541 to 3,597 s each on 16 vCPUs (AMD EPYC, Intel Xeon 6975P-C).", "r²SCAN+rVV10 relaxations and elastic bands of the clean wall in the defect's cell, in our DFT code, with starts or steps proposed by the learned potential PET-MAD (216 atoms): 3,916 s on 32 vCPUs (AMD EPYC).", "r²SCAN+rVV10 relaxations of the defect with the wall at one place, in our DFT code, with starts or steps proposed by the learned potential PET-MAD, 6 runs (216 atoms): 434 to 1,661 s each on 16 vCPUs (AMD EPYC, Intel Xeon).", "r²SCAN+rVV10 relaxations in our DFT code, where the defect's forms at the wall's places differed, from each other's (216 atoms): 5,788 s on 16 vCPUs (Intel Xeon).", "a search by the learned potential PET-MAD for forms of the defect with one anion moved far, and r²SCAN+rVV10 relaxations in our DFT code of any low ones, 6 runs: 121 to 171 s each on 16 vCPUs (AMD EPYC, Intel Xeon).", "r²SCAN+rVV10 elastic bands of one step of the wall, in our DFT code, with starts or steps proposed by the learned potential PET-MAD, 3 runs (216 atoms): 2,326 to 6,162 s each on 16 vCPUs (AMD EPYC).", "r²SCAN relaxation of the unit cell in our DFT code, with starts or steps proposed by the learned potential PET-MAD, and its Berry phases, 2 runs (12 atoms): 61 to 83 s each on 8 vCPUs (AMD EPYC).", "r²SCAN single points in our DFT code, with a search for lower electronic states, 2 runs (216 atoms): 4,696 to 4,729 s each on 16 vCPUs (AMD EPYC 9755, Intel Xeon).", "PBEsol relaxation of the unit cell in our DFT code, with starts or steps proposed by the learned potential PET-MAD, and its Berry phases, 2 runs (12 atoms): 63 to 74 s each on 8 vCPUs (AMD EPYC).", "PBEsol single points in our DFT code, with a search for lower electronic states, 2 runs (216 atoms): 607 to 1,049 s each on 16 vCPUs (AMD EPYC, AMD EPYC 9755).", "LDA relaxation of the unit cell in our DFT code, with starts or steps proposed by the learned potential PET-MAD, and its Berry phases, 2 runs (12 atoms): 55 to 128 s each on 8 vCPUs (AMD EPYC).", "LDA single points in our DFT code, with a search for lower electronic states, 2 runs (216 atoms): 327 to 965 s each on 16 vCPUs (AMD EPYC 9755, Intel Xeon).", "HSE06 relaxation of the unit cell in our DFT code, with starts or steps proposed by the learned potential PET-MAD, 2 runs (12 atoms): 63 to 91 s each on 8 vCPUs (AMD EPYC, Intel Xeon).", "HSE06 single points in our DFT code, with a search for lower electronic states (216 atoms): 4,489 s on 32 vCPUs (AMD EPYC).", "HSE06 single points in our DFT code, with a search for lower electronic states (216 atoms): 304 s on one H100."]}